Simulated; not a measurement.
{"formula": "CoGaGe", "space_group": "P4/nmm", "property": "optical response and colour of a metal", "method": {"name": "r²SCAN", "program": "dft", "known_error": "In our tests on 21 metals, its reflectance near 633 nm missed the measured one by 4 percentage points in the median, but by 19 to 28 in copper, TiN and AuAl₂, and in an earlier test by 38 in VN."}, "notes": ["The spectrum is that of independent particles, without local fields or spin–orbit coupling. The free electrons' damping isn't calculated, but taken as 0.1 eV. The transitions between bands are smeared by 0.1 eV, and their lifetimes, which would smooth peaks and dips, are left out.", "A reflectance is a flat surface's at normal incidence, and the colour is that of its mirror reflection in daylight. They and ε are means over polarisations. The film is free-standing and has that mean ε, and the sunlight is AM1.5G. The sphere is far smaller than the wavelength, and a value for a range is a mean over photon energy.", "These are the figures of the magnetic order that is given, and can change much with that order. The plasma energy and colour can be far off if the moments are false.", "The lowest plasmon is taken as the first energy at which ε₁ rises through zero with an ε₂ under 2, or under 5 if that zero is sharp. The strongest peak of energy loss can lie far higher. Over 8 eV ε₁ often grazes zero, so the plasmon can be many eV wide, and another zero could have counted. Its energy hasn't been tested against measurement.", "The remaining notes are on the crystal's structure and ground state.", "r²SCAN can give a metal moments that are too large, or that the real one lacks, and can choose the wrong order."], "caution": "The crystal's structure or ground state is in some doubt; see the notes after the results.", "structure": {"origin_choice": 2, "cell": {"a": 3.959, "c": 5.433}, "sites": [["Co", "2a", 0.75, 0.25, 0], ["Ga", "2c", 0.25, 0.25, 0.279], ["Ge", "2c", 0.25, 0.25, 0.7369]], "relaxed_in": "r²SCAN", "starting_structure": "a guess, made by putting other elements into another crystal's structure, and relaxing or resizing it with learned potentials"}, "values": {"unscreened_plasma_energy_of_free_electrons_eV": 4.11, "least_unscreened_plasma_energy_over_polarisations_eV": 2.87, "polarisation_of_plasmon_and_onset": "across c", "lowest_plasmon_eV": 17.98, "interband_onset_eV": null, "reflectance_percent": {"450 nm": 42, "550 nm": 43, "633 nm": 43, "650 nm": 42}, "permittivity_at_633_nm": {"ε1": 11, "ε2": 14}, "interband_ε2": {"0.5 eV": 21, "0.75 eV": 21, "1 eV": 11, "1.25 eV": 11, "1.5 eV": 11, "2 eV": 14, "3 eV": 16, "5 eV": 16}, "colour_CIELAB": {"L*": 71, "a*": 0, "b*": 0, "C*": 1}, "sunlight_absorbed_by_an_opaque_piece_percent": 53, "daylight_through_a_10_nm_film_percent": 29, "width_of_hyperbolic_range_eV": 0.0, "absorption_of_a_small_sphere_in_water_um2_per_um3": {"400 to 700 nm": 9.5, "700 to 1350 nm": 7.5}, "mean_interband_ε2_from_800_to_2500_nm": 15}, "ground_state": {"method": "r²SCAN", "program": "dft", "energy_above_hull_meV_per_atom": 0, "magnetic_order": "antiferromagnetic", "kind_of_order_is_decided_in_this_method": false}, "notes_on_the_results": {"notes": ["The free electrons' plasma energy is 4.11 eV (4.6 across c and 2.9 along c). The plasmon is given for light polarised across c, where the crystal conducts best. That polarisation's ε₁ first rises through zero at 1.25 eV, but with an ε₂ of 11 that is too damped to count as a plasmon. The lowest zero that is sharp, or has little loss, is the plasmon at 17.98 eV.", "Up to 8 eV, the mean ε₂ of the transitions between bands has a local peak of 20 at 4.2 eV. For light polarised across c, the ε₂ of the transitions between bands is already over 1 at 0.3 eV, the lowest energy that is looked at, so no onset is given. A clear window, in which it stays under 1 just above the plasmon, is looked for only where the plasmon lies under 5 eV.", "At 633 nm, depending on the polarisation, it reflects 42% across c and 45% along c, a contrast of 3 points.", "Between 0.5 and 5 eV, a small sphere of it in water absorbs with its most prominent peak at 1.22 eV, where its cross-section for each volume is 8.9 μm² per μm³ and ε is −0.91 + 11i for the polarisation that absorbs most. By 5 eV that cross-section has risen further, to 34. The sphere's plasmon needs ε₁ near −3.5 and a small ε₂.", "From 0.92 eV to 1.25 eV, ε₁ is negative for one polarisation and positive for another. But to count as hyperbolic it has to be larger in size than ε₂ in both, and no such range is 0.05 eV wide. Within that stretch it comes nearest at 1.04 eV, where ε is −8.4 + 13i across c and 7.6 + 11i along c.", "The remaining notes are on the crystal's structure and ground state.", "Learned potentials relaxed some other structures of this formula and put them higher, and DFT didn't calculate them, so one may still be lower.", "The magnetic order is undecided, since the lowest states are too close to rank with confidence."]}, "run_times": {"this_property": ["r²SCAN single point with independent-particle optics (12 atoms, 486 k-points, 73 empty bands, spin-polarised): 8.6 min on 16 vCPUs (AMD EPYC)."]}}